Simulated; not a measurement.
{"formula": "SrLaPd2P2", "space_group": "P-3m1", "property": "plasma frequency and Fermi velocity", "method": {"name": "r²SCAN", "program": "The DFT code and BoltzTraP2 26.3.1", "known_error": "In our tests on 28 metals, its plasma frequencies missed the measured ones by 13% in the median and were mostly too high, most of all in the magnets Fe and FeSn, at 1.7 and 2.6 times the measured."}, "notes": ["BoltzTraP2 interpolated the bands from 512 irreducible k-points. The sums over the Fermi surface are at 300 K, without spin–orbit coupling. The plasma frequency is Drude's, unscreened. All electrons are taken to have one mean free path λ, which isn't calculated. Correlations that make electrons heavier are left out."], "structure": {"cell": {"a": 4.211, "c": 8.437}, "sites": [["Sr", "1a", 0, 0, 0], ["La", "1b", 0, 0, 0.5], ["Pd", "2d", "1/3", "2/3", 0.2543], ["P", "2d", "1/3", "2/3", 0.7382]], "relaxed_in": "r²SCAN", "starting_structure": "a calculated one from the Open Quantum Materials Database"}, "values": {"plasma_frequency_eV": 3.69, "rms_fermi_velocity_1e5_m_per_s": 7.08, "resistivity_times_mean_free_path_1e-16_ohm_m2": 26.2, "lowest_plasma_frequency_eV": 0.57, "highest_plasma_frequency_eV": 4.5, "resistivity_times_mean_free_path_along_best_axis_1e-16_ohm_m2": 17.6, "resistivity_times_mean_free_path_along_worst_axis_1e-16_ohm_m2": null}, "ground_state": {"method": "r²SCAN", "program": "dft", "energy_above_hull_meV_per_atom": 0, "magnetic_order": "none"}, "notes_on_the_results": {"notes": ["The plasma frequency is 4.50 eV in the ab plane and 0.57 along c, with a root mean square of 3.69. On their own k-mesh, these sums have 0.22 states per eV and atom at the Fermi level.", "The resistivity times λ is 17.6 × 10⁻¹⁶ Ω m² in the ab plane and 1100 along c, with a harmonic mean of 26.2. A product of over 999 isn't given as a value, since it is only rough, and the k-mesh's noise can make it far too low."]}, "run_times": {"this_property": ["r²SCAN single point with band energies, 2 runs (6 atoms, 450 k-points): 13 s (bands at 84 k-points) and 17 s (bands at 198 k-points) on 4 vCPUs (AMD EPYC).", "r²SCAN single point with band energies, 3 runs (6 atoms, 450 k-points): from 13 s to 24 s (both of those: bands at 320 k-points) on 16 vCPUs (AMD EPYC), summing to 52 s.", "BoltzTraP2, band interpolation and Boltzmann transport, 3 runs (6 atoms, 4 bands): from 5 s (198 irreducible k-points) to 6 s (512 irreducible k-points) on 4 vCPUs (Intel Xeon), summing to 17 s.", "Together these used 17 vCPU-minutes."]}}